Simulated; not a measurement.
{"formula": "Bi3VO7", "space_group": "P-1", "property": "band gap", "method": {"name": "HSE06, without phonons or spin–orbit coupling, but for the values that name the coupling", "program": "dft", "known_error": "In our tests on 25 oxides of early transition metals to which it gave 2 to 4 eV, HSE06 missed the measured gap, mostly an edge of absorption, by 0.4 eV on average, and was usually too wide."}, "notes": ["HSE06's band edges were sought on its k-mesh, at points where the ground state's bands lie at or near their edges, and where its own levels pointed to a narrower gap. So a place that symmetry doesn't fix is usually taken from those bands, and is only rough.", "The change that spin–orbit coupling makes to the gap is from HSE06 made self-consistent with it.", "HSE06's band edges weren't searched for again with the coupling, so its gap with that may really be narrower.", "Coordinates of k are in the reciprocal axes of the conventional cell.", "The remaining notes are on the crystal's structure and ground state.", "Another structure of this formula is level with the crystal within the error of learned potentials' estimate, and it wasn't calculated. The estimate rests on a structure that a learned potential relaxed, and DFT didn't."], "caution": "The crystal's structure or ground state is in some doubt; see the notes after the results.", "structure": {"cell": {"a": 5.735, "b": 8.55, "c": 14.206, "alpha": 81.47, "beta": 86.57, "gamma": 88.27}, "sites": [["Bi", "2i", 0.1842, 0.0118, 0.3929], ["Bi", "2i", 0.1896, 0.2445, 0.1292], ["Bi", "2i", 0.248, 0.6114, 0.3097], ["Bi", "2i", 0.257, 0.8641, 0.0445], ["Bi", "2i", 0.2928, 0.7343, 0.6562], ["Bi", "2i", 0.3324, 0.0754, 0.7865], ["V", "2i", 0.2414, 0.4605, 0.8669], ["V", "2i", 0.2605, 0.3115, 0.5488], ["O", "2i", 0.0199, 0.0531, 0.0838], ["O", "2i", -0.0064, 0.8292, 0.7334], ["O", "2i", 0.0136, 0.2346, 0.617], ["O", "2i", 0.0311, 0.4176, 0.7942], ["O", "2i", 0.1389, 0.6215, 0.9189], ["O", "2i", 0.1736, 0.9266, 0.5559], ["O", "2i", 0.2414, 0.5051, 0.5368], ["O", "2i", 0.302, 0.2478, 0.4371], ["O", "2i", 0.3038, 0.2974, 0.9461], ["O", "2i", 0.3223, 0.8178, 0.2139], ["O", "2i", 0.5134, 0.4859, 0.2046], ["O", "2i", 0.5098, 0.117, 0.2714], ["O", "2i", 0.5114, 0.7535, 0.3804], ["O", "2i", 0.4876, 0.9645, 0.915]], "relaxed_in": "r²SCAN", "starting_structure": "a calculated one from the Open Quantum Materials Database"}, "values": {"band_gap_eV": 3.84, "gap_type": "direct", "valence_top_at": "near k = (0.29, 0.34, 0.18)", "conduction_bottom_at": "near k = (0.29, 0.34, 0.18)", "least_direct_gap_eV": 3.84, "band_gap_with_spin_orbit_eV": 3.62, "gap_type_with_spin_orbit": "indirect, but nearly direct", "least_direct_gap_with_spin_orbit_eV": 3.65}, "ground_state": {"method": "r²SCAN", "program": "dft", "energy_above_hull_meV_per_atom": 0, "band_gap_eV": 2.94, "band_gap_with_spin_orbit_eV": 2.82, "magnetic_order": "none"}, "notes_on_the_results": {"notes": ["The valence bands are as high at a point near k = (0.23, 0.45, 0.11), to within 0.01 eV.", "The remaining notes are on the crystal's structure and ground state.", "The ground state's band edges weren't searched for again with spin–orbit coupling, so its gap with that may be too wide."]}, "run_times": {"this_property": ["HSE06 single point with band energies (44 atoms, 18 k-points, bands at 10 k-points): 66 s on 32 vCPUs (AMD EPYC).", "HSE06 single point with band energies (44 atoms, 6 k-points, bands at 3 k-points): 50 s on 16 vCPUs (AMD EPYC).", "HSE06+SOC single point with band energies (44 atoms, 6 k-points, bands at 3 k-points): 4.5 min on 32 vCPUs (AMD EPYC).", "Together these used 3.2 vCPU-hours."]}}